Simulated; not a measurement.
{"formula": "CrB2", "space_group": "P6/mmm", "property": "sound speeds, the Debye temperature, and rough estimates of the thermal conductivity", "method": {"name": "Christoffel's equation for sound, starting from the crystal as relaxed in r²SCAN+rVV10", "program": "dft", "run_in": "r²SCAN+rVV10", "by_quantity": ["Debye temperature, longitudinal speed of sound, transverse speed of sound: r²SCAN+rVV10, from the elastic constants"], "in_general": "The elastic constants, from strained cells in the ground state's own method, give the speeds and the Debye temperature. Cahill's model gives the conductivity of a glass, and Slack's formula a rough one for the crystal, with no scattering calculated and the anharmonicity guessed from Poisson's ratio. In our test on 51 measured crystals, with r²SCAN's elastic constants, Slack's was typically off by a factor of 2.6, either way. The ground state's own program gives the stresses. Our own scripts fit the elastic constants to them, and apply the published formulas."}, "values": {"longitudinal_sound_speed_of_a_polycrystal_in_km/s": 9.78, "shear_sound_speed_of_a_polycrystal_in_km/s": 6.2, "Debye_mean_of_the_sound_speeds_in_km/s": 6.75, "highest_sound_speed_in_any_direction_in_km/s": 10.92, "lowest_sound_speed_in_any_direction_in_km/s": 5.38, "acoustic_impedance_of_a_polycrystal_in_MRayl": 51.2, "Debye_temperature_from_the_elastic_constants_in_K": 1014, "least_lattice_thermal_conductivity_at_300_K_by_Cahill's_model_in_W/(m_K)": 1.87, "lattice_thermal_conductivity_at_300_K_by_Slack's_formula_in_W/(m_K)": null}, "structure": {"cell": {"a": 2.961, "c": 3.072}, "sites": [["Cr", "1a", 0, 0, 0], ["B", "2d", "1/3", "2/3", 0.5]], "relaxed_in": "r²SCAN+rVV10", "starting_structure": "a measured one from the Crystallography Open Database"}, "notes_on_the_results": {"notes": ["Sound, from the elastic constants by the DFT code's r²SCAN+rVV10: in a polycrystal 9.78 km/s lengthwise and 6.20 in shear, from a bulk modulus of 232 GPa, a shear modulus of 202 GPa and a density of 5.24 g/cm³. Its acoustic impedance is 51.2 MRayl.", "The three waves' speeds in km/s are 10.92, 7.13 and 5.38 along a; 8.83, 5.38 and 5.38 along c. Over all directions they range from 5.38 to 10.92.", "Debye temperature: 1014 K, from a mean speed of 6.75 km/s, which is over the single crystal's directions and weights the slowest waves most.", "Cahill's model gives 1.87 W/(m K) at 300 K for the conductivity that its lattice would have as a glass, which is roughly the least that it could have.", "In r²SCAN+rVV10 it is a metal, whose electrons carry and scatter heat, so Slack's estimate is left out."]}, "run_times": {"this_calculation": ["r²SCAN+rVV10 relaxation in a fixed cell for the elastic constants, 7 runs (6 atoms, 6,578 k-points, spin-polarised): from 93 s to 3.3 min (both of those: 3 steps) on 16 vCPUs (AMD EPYC), summing to 18 min."]}}